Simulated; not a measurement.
{"formula": "Sm2Mo2O7", "space_group": "I4_1/a", "property": "phonon spectrum", "method": {"name": "harmonic phonons by finite displacements in r²SCAN+U", "program": "Our DFT code for the forces and phonopy 4.13 for the interpolation, with our own scripts for the force constants and sums", "known_error": "In our tests of r²SCAN on magnetic insulators, mostly with a U, the highest optical frequency at Γ, without any longitudinal shift, was typically 1% from the measured one and at worst 35% (17 crystals), and the entropy, which lacks the spins' part, up to 22% too low (4)."}, "notes": ["The force constants are from frozen waves at 4 distinct wavevectors, on a superlattice that is at least 14 Å across.", "The LO–TO splitting is from Born charges and ε∞ found by perturbation theory in our DFT code with PBEsol+U, on the crystal as relaxed in PBEsol+U, with a U of 4.38 eV on Mo, so the longitudinal modes and the highest frequency are less sure than the rest.", "The sums over the modes are given whether or not the crystal survives to each temperature, and leave out anharmonicity, thermal expansion and the spins' part.", "The sums also lack the part of the 4f electrons that are held in the core.", "An instability between the calculated wavevectors could be missed, as could a weak one to a uniform strain.", "The Debye temperature is that of a Debye spectrum with the same mean frequency, and can lie far from the usual one, which rests on the sound waves.", "The dispersion's lines are in the reciprocal axes of the conventional cell, and run from Γ up to the wave that doubles the primitive cell. A point with * is interpolated, which is least sure for the lowest branches, and can make a real mode imaginary. At ζ = 0 the longitudinal modes have their shift for that direction.", "Wavevectors q are in the reciprocal axes of the conventional cell.", "Our tests of these vibrations against measurement had no crystal with a partly filled 4f shell in the core.", "The remaining notes are on the crystal's structure and ground state.", "Sm is calculated as trivalent, with its 4f electrons held in the core, so their moment and levels are left out. Its PAW file is pslibrary's, regenerated with an added f projector that was set by agreement with VASP.", "Sm's empty 4f level may really lie below the conduction band, and narrow the gap.", "The gap in r²SCAN+U may be too narrow, but a U on Mo or W can also open a gap in a crystal that is really a metal.", "r²SCAN+U can choose the wrong magnetic order, or give one to a crystal that really has none.", "With a U, an order of the d orbitals can distort a crystal far more than it really does."], "caution": "Some of these results are doubtful; see the notes after them.", "values": {"has_imaginary_modes": false, "highest_frequency_cm-1": 726, "optical_frequencies_at_gamma_cm-1": [50, 50, 53, 83, 84, 106, 106, 108, 134, 134, 136, 157, 157, 162, 186, 213, 228, 228, 230, 230, 242, 243, 257, 275, 275, 288, 299, 299, 307, 307, 320, 321, 321, 329, 362, 363, 384, 384, 392, 402, 410, 410, 424, 431, 435, 435, 450, 497, 513, 513, 522, 542, 542, 556, 561, 561, 578, 581, 581, 589, 713, 715, 715], "frequencies_at_zone_boundary_cm-1": {"q = (1/2, 0, 1/2)": [52, 60, 65, 67, 78, 86, 99, 118, 119, 121, 126, 135, 151, 160, 170, 174, 183, 185, 189, 204, 212, 219, 226, 228, 235, 257, 261, 270, 275, 282, 294, 304, 306, 319, 323, 334, 334, 353, 366, 381, 388, 390, 409, 412, 418, 424, 430, 432, 436, 454, 487, 489, 539, 553, 557, 558, 569, 572, 580, 585, 586, 594, 653, 716, 717, 718], "q = (1/2, 1/2, 0)": [59, 59, 71, 71, 89, 89, 108, 108, 120, 120, 141, 141, 167, 167, 180, 180, 187, 187, 190, 190, 198, 198, 207, 207, 263, 263, 266, 266, 268, 268, 285, 285, 311, 311, 326, 326, 343, 343, 368, 368, 387, 387, 405, 405, 425, 425, 433, 433, 447, 447, 484, 484, 554, 554, 561, 561, 569, 569, 587, 587, 590, 590, 686, 686, 721, 721], "q = (0, 0, 1)": [62, 62, 78, 78, 81, 81, 110, 110, 121, 121, 135, 135, 165, 165, 186, 186, 186, 186, 193, 193, 200, 200, 206, 206, 260, 260, 265, 265, 279, 279, 291, 291, 291, 291, 346, 346, 355, 355, 368, 368, 392, 392, 406, 406, 410, 410, 434, 434, 438, 438, 486, 486, 552, 552, 552, 552, 566, 566, 588, 588, 591, 591, 685, 685, 723, 723]}, "dispersion_cm-1": {"(ζ, 0, 0)": {"ζ = 0": [0, 0, 0, 50, 52, 53, 83, 84, 106, 108, 120, 134, 136, 140, 157, 160, 162, 186, 213, 228, 228, 230, 242, 242, 243, 257, 275, 275, 288, 299, 299, 307, 317, 320, 321, 321, 329, 362, 363, 384, 392, 402, 409, 409, 421, 424, 431, 435, 450, 482, 497, 513, 522, 542, 542, 556, 561, 561, 578, 579, 581, 589, 654, 713, 715, 715], "ζ = 1/2*": [56, 60, 63, 70, 76, 86, 97, 114, 122, 129, 134, 139, 148, 157, 161, 170, 175, 189, 199, 199, 215, 217, 223, 229, 236, 258, 267, 274, 275, 277, 293, 303, 314, 316, 319, 332, 347, 348, 365, 379, 381, 398, 407, 408, 413, 424, 433, 436, 443, 444, 489, 492, 543, 546, 557, 558, 568, 574, 580, 586, 588, 592, 662, 705, 717, 723], "ζ = 1": [62, 62, 78, 78, 81, 81, 110, 110, 121, 121, 135, 135, 165, 165, 186, 186, 186, 186, 193, 193, 200, 200, 206, 206, 260, 260, 265, 265, 279, 279, 291, 291, 291, 291, 346, 346, 355, 355, 368, 368, 392, 392, 406, 406, 410, 410, 434, 434, 438, 438, 486, 486, 552, 552, 552, 552, 566, 566, 588, 588, 591, 591, 685, 685, 723, 723]}, "(ζ, ζ, 0)": {"ζ = 0": [0, 0, 0, 50, 52, 53, 83, 84, 106, 108, 120, 134, 136, 140, 157, 160, 162, 186, 213, 228, 228, 230, 242, 242, 243, 257, 275, 275, 288, 299, 299, 307, 317, 320, 321, 321, 329, 362, 363, 384, 392, 402, 409, 409, 421, 424, 431, 435, 450, 482, 497, 513, 522, 542, 542, 556, 561, 561, 578, 579, 581, 589, 654, 713, 715, 715], "ζ = 1/4*": [48, 50, 60, 61, 61, 83, 98, 100, 117, 119, 133, 135, 141, 159, 159, 161, 167, 187, 200, 210, 217, 222, 228, 231, 245, 251, 262, 283, 286, 287, 295, 298, 307, 312, 322, 328, 337, 357, 360, 377, 393, 397, 406, 411, 415, 428, 429, 437, 447, 455, 496, 497, 539, 546, 555, 557, 567, 572, 576, 584, 585, 592, 664, 707, 716, 719], "ζ = 1/2": [59, 59, 71, 71, 89, 89, 108, 108, 120, 120, 141, 141, 167, 167, 180, 180, 187, 187, 190, 190, 198, 198, 207, 207, 263, 263, 266, 266, 268, 268, 285, 285, 311, 311, 326, 326, 343, 343, 368, 368, 387, 387, 405, 405, 425, 425, 433, 433, 447, 447, 484, 484, 554, 554, 561, 561, 569, 569, 587, 587, 590, 590, 686, 686, 721, 721]}, "(0, 0, ζ)": {"ζ = 0": [0, 0, 0, 50, 50, 53, 84, 89, 106, 106, 125, 134, 134, 142, 157, 157, 162, 193, 213, 228, 228, 230, 230, 243, 248, 257, 275, 275, 288, 299, 299, 307, 307, 320, 321, 321, 329, 362, 384, 384, 392, 402, 409, 409, 421, 430, 431, 435, 435, 480, 497, 513, 513, 542, 542, 556, 561, 561, 578, 581, 581, 589, 652, 713, 715, 715], "ζ = 1/2*": [44, 44, 62, 62, 64, 85, 96, 99, 114, 114, 135, 135, 144, 155, 157, 157, 175, 190, 205, 205, 212, 224, 224, 229, 250, 263, 270, 270, 276, 284, 286, 300, 300, 316, 338, 338, 339, 368, 379, 379, 387, 392, 408, 408, 413, 421, 434, 436, 436, 450, 494, 494, 528, 554, 554, 560, 562, 562, 580, 587, 587, 591, 658, 708, 719, 719], "ζ = 1": [62, 62, 78, 78, 81, 81, 110, 110, 121, 121, 135, 135, 165, 165, 186, 186, 186, 186, 193, 193, 200, 200, 206, 206, 260, 260, 265, 265, 279, 279, 291, 291, 291, 291, 346, 346, 355, 355, 368, 368, 392, 392, 406, 406, 410, 410, 434, 434, 438, 438, 486, 486, 552, 552, 552, 552, 566, 566, 588, 588, 591, 591, 685, 685, 723, 723]}}, "density_of_states": {"bin_width_cm-1": 40, "percent_of_modes": [0, 7, 6, 8, 8, 8, 7, 7, 6, 7, 9, 3, 3, 5, 10, 0, 1, 3, 2]}, "mean_frequency_cm-1": 333, "mean_frequency_by_element_cm-1": {"Sm": 124, "Mo": 239, "O": 420}, "debye_temperature_of_the_mean_frequency_K": 639, "widest_gap_cm-1": 58, "branch_groups": [{"branches": 62, "range_cm-1": [0, 594], "kinetic_energy_percent": {"O": 62, "Sm": 19, "Mo": 19}}, {"branches": 4, "range_cm-1": [652, 726], "kinetic_energy_percent": {"O": 96}}], "zero_point_energy_meV_per_atom": 61.9, "vibrational_free_energy_meV_per_atom": {"50 K": 62, "100 K": 60, "200 K": 50, "298 K": 32, "600 K": -60, "1000 K": -237}, "vibrational_entropy_J_per_K_mol_atoms": {"50 K": 1.7, "100 K": 5.5, "200 K": 13.9, "298 K": 21.0, "600 K": 36.2, "1000 K": 48.4}, "isochoric_heat_capacity_J_per_K_mol_atoms": {"50 K": 3.3, "100 K": 8.4, "200 K": 15.8, "298 K": 19.6, "600 K": 23.3, "1000 K": 24.3}, "isochoric_specific_heat_at_298_K_J_per_g_K": 0.357, "mean_on_site_force_constant_N_per_m": {"Sm": 194, "Mo": 402, "O": 189}, "rms_displacement_along_one_axis_at_298_K_Å": {"Sm": 0.082, "Mo": 0.055, "O": 0.077}, "rms_displacement_along_one_axis_at_0_K_Å": {"Sm": 0.035, "Mo": 0.031, "O": 0.055}, "rms_displacement_by_axis_at_298_K_Å": {"Sm": {"c": 0.082, "perpendicular to c": 0.082}, "Mo": {"c": 0.054, "perpendicular to c": 0.055}, "O": {"c": 0.076, "perpendicular to c": 0.077}}}, "structure": {"origin_choice": 2, "cell": {"a": 7.381, "c": 10.414}, "sites": [["Sm", "8c", 0, 0, 0], ["Mo", "8d", 0, 0, 0.5], ["O", "4a", 0, 0.25, 0.125], ["O", "8e", 0, 0.25, 0.4164], ["O", "16f", 0.2081, 0.0383, 0.6322]], "relaxed_in": "r²SCAN+U (U = 2.7 eV on Mo)", "starting_structure": "a calculated one from the Materials Project"}, "ground_state": {"method": "r²SCAN+U", "program": "our DFT code", "energy_above_hull_meV_per_atom": 0, "magnetic_order_without_4f_moments": "ferromagnetic"}, "notes_on_the_results": {"notes": ["The optical frequencies at Γ are without the shift of the longitudinal modes, which takes none above the highest.", "The zone's boundary is listed only where a wave doubles the cell. The softest mode there has 99% of its kinetic energy on Sm. Sm moves furthest.", "The forces are those of its calculated ferromagnetic order at 0 K.", "Its d or f orbitals are ordered, and how its modes split depends on which of their states the search found.", "The remaining notes are on the crystal's structure and ground state.", "The crystal's relaxation began in space group Fd-3m with 22 atoms in the primitive cell, and didn't keep that symmetry.", "The gap depends on the magnetic order: on the k-points of the final runs in r²SCAN+U, an order with opposed spins at +13.8 meV per Mo has a gap about 0.3 eV wider than the given order's."]}, "run_times": {"this_property": ["Our DFT code, r²SCAN+U single point, 84 runs (spin-polarised): from 18 s (22 atoms, 6×6×6 k-mesh) to 4.3 min (44 atoms, 108 k-points) on 16 vCPUs (AMD EPYC), summing to 4.1 h.", "Our DFT code, PBEsol+U single point, 4 runs (22 atoms, 3×3×3 k-mesh, spin-polarised): from 10 s (light settings) to 19 s on 4 vCPUs (AMD EPYC), summing to 53 s.", "Our DFT code, PBEsol+U single point (22 atoms, 6×6×6 k-mesh, spin-polarised): 21 s on 16 vCPUs (AMD EPYC).", "Our DFT code, PBEsol+U search for the lowest filling of the orbitals, 2 runs (22 atoms, 2×2×2 k-mesh, spin-polarised, light settings): 9 to 52 s each on 4 vCPUs (AMD EPYC).", "Our DFT code, PBEsol+U relaxation, 2 runs (22 atoms, spin-polarised): 28 s (5×5×5 k-mesh, 2 steps) and 79 s (4×4×4 k-mesh, 9 steps) on 16 vCPUs (AMD EPYC).", "Our DFT code, PBEsol+U single point with band energies, 3 runs (22 atoms, 5×5×5 k-mesh, spin-polarised): from 19 s (bands at 46 k-points) to 27 s (bands at 83 k-points) on 16 vCPUs (AMD EPYC), summing to 65 s.", "Our DFT code, PBEsol+U DFPT permittivity and Born charges with their ground state (22 atoms, 75 k-points, 144-point k-mesh for the field's response in a reduced basis, spin-polarised): 3.1 min on 16 vCPUs (AMD EPYC).", "phonopy, phonon spectrum and thermal properties from given force constants (22 atoms): 35 s on 4 vCPUs (Intel Xeon).", "phonopy, phonon density of states from given force constants (22 atoms): 15 s on 4 vCPUs (Intel Xeon).", "phonopy, phonon dispersion from given force constants (22 atoms): 2 s on 4 vCPUs (Intel Xeon).", "Together these used 68 vCPU-hours."]}}